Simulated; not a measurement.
{"formula": "KLiTe2", "space_group": "Pnma", "property": "Bader charges", "method": {"name": "r²SCAN+rVV10, with Bader's analysis of the density", "program": "our DFT code", "known_error": "In our tests on over 100 crystals, our DFT code's and VASP's mean charges of an element differed by 0.01 e in the median, and by about 0.3 e at most, in perchlorates, where our DFT code's match a calculation with all the electrons."}, "notes": ["A Bader charge is not an oxidation state: in a salt it's usually smaller, and in an alloy it also counts how the atoms share the space.", "Our own script averages the atoms' charges, and gives any maximum of the density on a bond between two like atoms of a non-metal or metalloid to those atoms.", "The values leave out spin–orbit coupling.", "The remaining notes are on the crystal's structure and ground state.", "Without spin–orbit coupling, a narrow gap in r²SCAN+rVV10 of a compound of Sb, Te, Hg or Tl can be too wide as well as too narrow."], "structure": {"cell": {"a": 8.997, "b": 4.987, "c": 11.342}, "sites": [["K", "4c", 0.0845, 0.25, 0.1589], ["Li", "4c", 0.4016, 0.25, 0.9118], ["Te", "4c", 0.1564, 0.25, 0.7348], ["Te", "4c", 0.2199, 0.25, 0.4926]], "relaxed_in": "r²SCAN+rVV10", "starting_structure": "a calculated one from the Alexandria database"}, "values": {"mean_charges_e": {"K": 0.79, "Li": 0.89, "Te": -0.84}, "mean_basin_volumes_Å3": {"K": 22.1, "Li": 4.2, "Te": 50.5}}, "ground_state": {"method": "r²SCAN+rVV10", "program": "our DFT code", "energy_above_hull_meV_per_atom": 42, "magnetic_order": "none"}, "run_times": {"this_property": ["Our DFT code, r²SCAN+rVV10 single point with Bader charges (16 atoms, 90 k-points): 14 s on 16 vCPUs (Intel Xeon)."]}}